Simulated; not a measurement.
{"formula": "Ba8AuBi5", "space_group": "I-4", "property": "refractive index and optical absorption", "method": {"name": "r²SCAN with spin–orbit coupling, by independent particles, with the shift that would give HSE06's gap without the coupling, and without excitons, local fields or phonons", "program": "dft", "known_error": "In our tests it missed 15 measured gaps of compounds of Tl, Pb or Bi by 0.4 eV on average, mostly too low, and eight refractive indices were 4% too high."}, "notes": ["Each transition is smeared by 0.1 eV, which limits how well an onset is placed.", "The remaining notes are on the crystal's structure and ground state.", "The ground state's two gaps alone don't show whether spin–orbit coupling has inverted the bands.", "Without spin–orbit coupling, the gap in r²SCAN+rVV10 of a compound of Pb, Bi or Po can be far wider than the real one, as it is in PbTe and Bi₂Te₃.", "With spin–orbit coupling a gap in r²SCAN+rVV10 is usually too narrow, unless the bands are inverted, so it needn't be nearer the real one than the gap without."], "values": {"refractive_index_at_long_wavelengths": 3.66, "electronic_permittivity": 13.4, "refractive_index_at_589_nm": 3.07, "refractive_index_at_589_nm_by_polarisation": {"across c": 3.06, "along c": 3.08}, "birefringence_at_long_wavelengths": 0.324, "birefringence_at_589_nm": 0.017, "abbe_number": null, "onset_of_direct_absorption_at_1_per_μm_eV": 0.71, "onset_above_band_gap_eV": 0.14, "onset_of_direct_absorption_at_10_per_μm_eV": 1.08, "direct_absorption_at_589_nm_per_μm": 40, "efficiency_of_an_ideal_solar_cell_0.5_μm_thick_by_direct_absorption_percent": 16.9}, "structure": {"cell": {"a": 10.54, "c": 10.526}, "sites": [["Ba", "8g", 0.074, 0.181, 0.3108], ["Ba", "8g", 0.074, 0.3264, 0.9501], ["Au", "2a", 0, 0, 0], ["Bi", "2c", 0, 0.5, 0.25], ["Bi", "8g", 0.1281, 0.2514, 0.6291]], "relaxed_in": "r²SCAN+rVV10", "starting_structure": "a calculated one from the Alexandria database"}, "ground_state": {"method": "r²SCAN+rVV10", "program": "dft", "energy_above_hull_meV_per_atom": 11, "magnetic_order": "none"}, "notes_on_the_results": {"notes": ["Every transition is moved up by 0.23 eV, which without the coupling would make the least direct gap 1.17 eV, as in HSE06. The coupling narrows r²SCAN's least direct gap by 0.46 eV, to 0.48 eV, which the shift makes 0.71 eV. It narrows r²SCAN's band gap by 0.44 eV, and the same change turns the 1.02 eV in HSE06 into 0.58 eV.", "The polarisations' onsets lie close together: their spread, from where one reaches 1 per μm to where all do, is 0.04 eV.", "Up to 8 eV, the mean ε₂, smoothed by 0.1 eV, has peaks of 12 at 2.0 eV and 8.9 at 4.5 eV.", "Light of 589 nm lies above the direct gap, so the index there is the real part of a complex one, which we haven't tested and which can change fast with the wavelength. The mean index doesn't rise from 656 nm to 486, where it is 3.45 and 2.63, so it has no Abbe number.", "Sunlight (AM1.5G) offers 63.5 mA/cm² above the band gap of 0.58 eV, of which a film 500 nm thick on a mirror, with no reflection at its front, absorbs 59.5 by direct transitions. With only the radiative loss of a perfect absorber with that gap, a film's efficiency would be 16.9%.", "Without the coupling, by the same functional and shift, absorption would reach 1 per μm at 1.17 eV, which is 0.15 eV above its band gap of 1.02 eV; at 589 nm the absorption would be 30 per μm and the index 3.88; a film's efficiency would be 27.7%."]}, "run_times": {"this_property": ["r²SCAN single point, 2 runs (14 atoms): 19 s (3×3×3 k-mesh) and 24 s (4×4×4 k-mesh) on 4 vCPUs (AMD EPYC).", "r²SCAN single point with band energies, 2 runs (14 atoms, 45 k-points): 20 s (bands at 44 k-points) and 20 s (bands at 47 k-points) on 16 vCPUs (AMD EPYC).", "HSE06 single point with band energies (14 atoms, 3×3×3 k-mesh, bands at 6 k-points): 51 s on 16 vCPUs (AMD EPYC).", "r²SCAN+SOC single point with band energies (14 atoms, 3×3×3 k-mesh, with a search for the band edges over many further k-points): 30 s on 16 vCPUs (AMD EPYC).", "r²SCAN+SOC ground state and band symmetries (14 atoms, 4×4×4 k-mesh): 2.6 min on 16 vCPUs (AMD EPYC).", "r²SCAN+SOC single point with independent-particle optics (14 atoms, 108 k-points, 864-point k-mesh for the optics, 448 bands): 18 min on 16 vCPUs (AMD EPYC).", "r²SCAN single point with independent-particle optics (14 atoms, 108 k-points, 864-point k-mesh for the optics, 224 bands): 2.4 min on 16 vCPUs (AMD EPYC).", "r²SCAN single point with independent-particle optics (14 atoms, 4×4×4 k-mesh, 224 bands, k·p interpolation between the k-points): 3.2 min on 4 vCPUs (AMD EPYC).", "Together these used 6.9 vCPU-hours."]}}